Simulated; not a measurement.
{"formula": "CaAu6In2", "space_group": "C2/m", "property": "Mössbauer parameters", "of": {"nucleus": "197Au"}, "method": {"name": "r²SCAN", "program": "dft", "known_error": "Those of linear gold(I) were 11 to 38% too small, and those of square-planar gold(III) up to 1.9 mm/s off, most of all where the measured one is near zero."}, "notes": ["Spin–orbit coupling is left out, which can move the gradients at and beside Au and In. In our tests it moved some heavy elements' by next to nothing, and Bi's in Bi₂Se₃ by over half.", "The line was fitted to shifts from −1.47 to +2.45 mm/s, so one outside that range may be further off."], "structure": {"cell": {"a": 5.354, "b": 14.719, "c": 5.155, "beta": 119.8}, "sites": [["Ca", "2a", 0, 0, 0], ["Au", "4i", 0.3467, 0, 0.6743], ["Au", "8j", 0.1432, 0.3285, 0.8226], ["In", "4h", 0, 0.1577, 0.5]], "relaxed_in": "r²SCAN", "starting_structure": "a calculated one from the Alexandria database"}, "values": {"sites": {"Au1": {"isomer_shift_mm_per_s": null, "quadrupole_splitting_mm_per_s": 0.87, "Vzz_1e21_V_per_m2": 7.99, "asymmetry": 0.38, "Vzz_axis": "at 86° to its shortest bond (to In)"}, "Au2": {"isomer_shift_mm_per_s": null, "quadrupole_splitting_mm_per_s": 1.73, "Vzz_1e21_V_per_m2": 15.5, "asymmetry": 0.55, "Vzz_axis": "at 76° to its shortest bond (to Au)"}}}, "ground_state": {"method": "r²SCAN", "program": "dft", "energy_above_hull_meV_per_atom": 74, "magnetic_order": "none"}, "notes_on_the_results": {"notes": ["The parameters are for atoms at rest. Velocities are for the γ ray of 77.3 keV. The splitting has the sign of eQVzz, for the ground level's tabulated quadrupole moment Q of +547 mb (Stone, IAEA, INDC(NDS)-0833, 2021). A site's number counts its element's sites in the structure's order.", "At Au1 the isomer shift comes out as +2.50 mm/s.", "At Au2 the isomer shift comes out as +1.63 mm/s.", "By Löwdin's projections in the DFT code, Au1's d orbitals hold 9.69 electrons, and dxy + dx²−y² − (dxz + dyz)/2 − dz² is −0.04, with z along the axis of Vzz; Au2's d orbitals hold 9.71 electrons, and dxy + dx²−y² − (dxz + dyz)/2 − dz² is 0.00, with z along the axis of Vzz. These counts move charge from anions to cations, so they compare only between sites with like neighbours, and to about 0.03 electron. A positive imbalance makes Vzz more positive, but uneven p orbitals, which aren't counted, often outweigh it.", "The isomer shift is against a source in Pt, from the density at the nucleus by a straight line that is fitted to the measured shifts of 12 sites. It misses those by nearly a fifth of their range, so the shift isn't given as a value."]}, "run_times": {"this_property": ["r²SCAN single point with electric field gradients (9 atoms, 2,400 k-points): 59 s on 16 vCPUs (Intel Xeon).", "r²SCAN single point with electric field gradients on a coarser k-mesh as a check (9 atoms, 1,080 k-points): 67 s on 4 vCPUs (Intel Xeon).", "r²SCAN single point (9 atoms, 540 k-points): 21 s on 16 vCPUs (AMD EPYC).", "Together these used 26 vCPU-minutes."]}}